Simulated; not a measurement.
{"formula": "Cu4In3AlSe8", "space_group": "P1", "property": "effective masses", "method": {"name": "r²SCAN without spin–orbit coupling or phonons, as the bare bands' conductivity masses, averaged over each edge's carriers at 300 K", "program": "The DFT code and BoltzTraP2 26.3.1"}, "notes": ["A carrier's mass is the harmonic mean over directions.", "The distance to the next band is the least at one k-point, among the states within 0.1 eV of the edge.", "A density-of-states mass gives the effective density of states at 300 K, and can lie under the conductivity mass where a band isn't parabolic.", "Spin–orbit coupling on its heavy atoms can change the masses markedly.", "The calculated cell is nearly 2 copies of a smaller one. That folds the bands, so the next band can be the same one, brought from another wavevector.", "The remaining notes are on the crystal's structure and ground state.", "r²SCAN puts Cu's and Ag's filled d levels too high, so such a compound's gap is typically 0.6 to 1.1 eV too narrow, and can close."], "caution": "Some of these results are doubtful; see the notes after them.", "structure": {"cell": {"a": 5.749, "b": 7.049, "c": 10.761, "alpha": 90.12, "beta": 74.51, "gamma": 65.94}, "sites": [["Cu", "1a", 0, 0, 0], ["Cu", "1a", 0.1216, 0.1317, 0.6359], ["Cu", "1a", 0.4911, 0.5154, 0.5113], ["Cu", "1a", 0.6203, 0.6337, 0.1257], ["In", "1a", 0.2436, 0.2579, 0.2559], ["In", "1a", 0.3764, 0.3822, 0.8757], ["In", "1a", 0.8658, 0.8826, 0.3855], ["Al", "1a", 0.7485, 0.7571, 0.7556], ["Se", "1a", 0.0646, 0.8212, 0.5824], ["Se", "1a", 0.192, 0.929, 0.1792], ["Se", "1a", 0.3131, 0.0494, 0.815], ["Se", "1a", 0.4141, 0.2142, 0.461], ["Se", "1a", 0.5906, 0.3169, 0.0656], ["Se", "1a", 0.7085, 0.4501, 0.6821], ["Se", "1a", 0.7719, 0.5723, 0.317], ["Se", "1a", 0.912, 0.7076, 0.9435]], "relaxed_in": "r²SCAN", "starting_structure": "a calculated one from the Materials Project"}, "values": {"electron_mass_mₑ": 0.075, "electron_masses_by_direction_mₑ": {"at 19° from b": 0.076, "across that direction": 0.075}, "electron_density_of_states_mass_mₑ": 0.066, "effective_density_of_conduction_states_at_300_K_per_cm3": 4.3e+17, "distance_to_the_next_conduction_band_eV": 1.68, "hole_mass_mₑ": 0.91, "hole_masses_by_direction_mₑ": {"at 25° from [1−10]": 0.83, "at 13° from a": 0.93, "at 12° from [1−1−1]": 0.98}, "hole_density_of_states_mass_mₑ": 1.4, "effective_density_of_valence_states_at_300_K_per_cm3": 3.9e+19, "distance_to_the_next_valence_band_eV": 0.0}, "ground_state": {"method": "r²SCAN", "program": "dft", "energy_above_hull_meV_per_atom": 3, "magnetic_order": "none"}, "notes_on_the_results": {"notes": ["The gap of these bands, 0.32 eV, is well under HSE06's with spin–orbit coupling, 1.05, so a light band's mass is probably too light."], "on_the_method": {"known_error": "These bands' gap is far from HSE06's, which our tests don't cover, and a light band's mass can then be off by a factor of two or more."}}, "run_times": {"this_property": ["r²SCAN single point with band energies, 5 runs (16 atoms, 72 k-points): from 37 s (bands at 71 k-points) to 79 s (bands at 320 k-points) on 16 vCPUs (AMD EPYC), summing to 5.3 min.", "BoltzTraP2, band interpolation and Boltzmann transport (16 atoms, 5 bands, 600 irreducible k-points): 7 s on 4 vCPUs (AMD EPYC).", "Together these used 86 vCPU-minutes."]}}